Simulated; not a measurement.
{"formula": "C10H18O7", "space_group": "P2_1", "property": "orbital make-up of the electronic states", "method": {"name": "r²SCAN+rVV10, with Löwdin's projections of the states", "program": "our DFT code", "known_error": "In our tests on 61 crystals, our DFT code and VASP agreed within 0.05 eV on a centre and 1 point on a share nine times in ten, but another choice of orbitals often changes a share by 10 to 60% of itself, and typically moves a centre by 0.1 eV, or by 0.3 for an early metal's d and 0.7 for a metal's p."}, "notes": ["Our DFT code projects the states on free atoms' orbitals, made orthogonal by Löwdin's method, and our own script averages over energy, so counts and shares are approximate.", "A shell's centre is the mean energy of the middle 80% of its filled states, over all its element's atoms, and its marks are the means around their 10% and 90% points. Its count includes its share of the bonds, so a formally empty shell has one too.", "Energies are from the valence-band top, and states are counted down to −12 eV. A shell may have gaps between its marks, so its centre is a mean and needn't be a level. Weight in a distant band can pull a mark far out, and the centre too.", "The shares of the highest filled and the lowest empty state are means over any states that are degenerate with them. Those within 0.3 eV can differ, since a flatter band nearby can outweigh that state.", "The rest of the states lies in shells that aren't named, such as most elements' outer s, or in no orbital, as between the atoms.", "The remaining notes are on the crystal's structure and ground state.", "In a crystal of molecules, the gap in r²SCAN+rVV10 was typically 35 to 45% narrower than by G₀W₀ in our tests."], "caution": "Some of these results are doubtful; see the notes after them.", "values": {"filled_shells": {"C 2p": {"electrons_per_atom": 2.7, "centre_eV": -4.9, "lower_mark_eV": -8.7, "upper_mark_eV": -1.7}, "H 1s": {"electrons_per_atom": 0.7, "centre_eV": -4.98, "lower_mark_eV": -10.0, "upper_mark_eV": -1.7}, "O 2p": {"electrons_per_atom": 4.6, "centre_eV": -3.44, "lower_mark_eV": -8.0, "upper_mark_eV": -0.5}}, "shares_within_0.3_eV_of_the_valence_band_top_percent": {"O 2p": 67, "C 2p": 24, "H 1s": 6, "the rest": 3}, "shares_within_0.3_eV_of_the_conduction_band_bottom_percent": {"C 2p": 51, "O 2p": 31, "H 1s": 11, "the rest": 6}, "shares_of_the_highest_filled_state_percent": {"O 2p": 67, "C 2p": 23, "H 1s": 7, "the rest": 3}, "shares_of_the_lowest_empty_state_percent": {"C 2p": 48, "O 2p": 28, "H 1s": 15, "the rest": 9}}, "structure": {"cell": {"a": 5.622, "b": 7.817, "c": 12.92, "beta": 88.7}, "sites": [["C", "2a", -0.0002, 0, 0.115], ["C", "2a", 0.0536, 0.2354, 0.2242], ["C", "2a", 0.1623, 0.2003, 0.6781], ["C", "2a", 0.1526, 0.4362, 0.9733], ["C", "2a", 0.1579, 0.7431, 0.4377], ["C", "2a", 0.21, 0.3249, 0.7636], ["C", "2a", 0.2358, 0.8528, 0.5262], ["C", "2a", 0.369, 0.2473, 0.8456], ["C", "2a", 0.3948, 0.3801, 0.9314], ["C", "2a", 0.4291, 0.7707, 0.5898], ["H", "2a", -0.0305, 0.3567, 0.2437], ["H", "2a", 0.0389, 0.1018, 0.7047], ["H", "2a", 0.0609, 0.327, 1.0089], ["H", "2a", 0.0775, 0.8851, 0.5726], ["H", "2a", 0.075, 0.1586, 0.2943], ["H", "2a", 0.1079, 0.0973, 0.9006], ["H", "2a", 0.1824, 0.0233, 0.0876], ["H", "2a", 0.2285, 0.2594, 0.1879], ["H", "2a", 0.2676, 0.6581, 0.0251], ["H", "2a", 0.2988, 0.4389, 0.7317], ["H", "2a", 0.2992, 0.9739, 0.4927], ["H", "2a", 0.3293, 0.1445, 0.6499], ["H", "2a", 0.3755, 0.6427, 0.6149], ["H", "2a", 0.416, 0.9067, 0.9434], ["H", "2a", 0.405, 0.2607, 0.4552], ["H", "2a", 0.4818, 0.4927, 0.8966], ["H", "2a", 0.4643, 0.8479, 0.6581], ["H", "2a", 0.4553, 0.721, 0.1891], ["O", "2a", 0.0172, 0.8726, 0.1923], ["O", "2a", 0.0603, 0.2905, 0.5925], ["O", "2a", 0.0992, 0.6521, 0.8465], ["O", "2a", 0.1727, 0.5608, 0.0523], ["O", "2a", 0.2792, 0.0879, 0.8822], ["O", "2a", 0.272, 0.6277, 0.3986], ["O", "2a", 0.4645, 0.8123, 0.9885]], "relaxed_in": "r²SCAN+rVV10", "starting_structure": "a measured one from the Crystallography Open Database"}, "ground_state": {"method": "r²SCAN+rVV10", "program": "our DFT code", "energy_above_hull_meV_per_atom": 193, "magnetic_order": "none"}, "notes_on_the_results": {"notes": ["What a shell has below the lowest energy that is counted, as in the 2s bands of N, O and F, is left out, so its count can be short. That limit may run through a band here, so the marks and centres of H 1s may depend on it.", "The remaining notes are on the crystal's structure and ground state.", "Its volume ends 8% smaller than in the measured structure from which it began. The calculation leaves out thermal and zero-point expansion."]}, "run_times": {"this_property": ["Our DFT code, r²SCAN+rVV10 single point with density of states (70 atoms, 60 k-points, 350-point k-mesh for the density of states): 2.6 min on 16 vCPUs (AMD EPYC)."]}}